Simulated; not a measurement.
{"formula": "V4Mo3Fe", "space_group": "P4/mmm", "property": "electric field gradients and quadrupole couplings", "method": {"name": "r²SCAN", "program": "dft", "known_error": "In our tests on 74 crystals, none a known magnet or with a U, 83 quadrupole couplings lay typically 10% from the measured ones, but small ones can be far off, and in four salts with nearly degenerate d orbitals Fe's Mössbauer splittings were mostly 1.6 to 3 times too large."}, "notes": ["The gradients are for atoms at rest. Vzz is the tensor's principal value of largest size. A coupling is the size of eQVzz/h, for the isotope's tabulated quadrupole moment Q (Stone, IAEA, INDC(NDS)-0833, 2021). A site's number counts its element's sites in the structure's order.", "The gradients are those of the magnetic state, whose order, uneven filling of the orbitals or slight distortion can give a site a gradient or an asymmetry that the structure's symmetry forbids. Where it makes a site's atoms differ, the largest is given. An NQR line leaves out the hyperfine field of that order, which would split it.", "The remaining notes are on the crystal's structure and ground state.", "r²SCAN puts the magnetic metals Cr, Fe and Co too low in energy beside many of their compounds, so one that has been made can seem unstable, most of all where that element is among its competing phases.", "r²SCAN can give a metal moments that are too large, or that the real one lacks, and can choose the wrong order."], "caution": "Some of these results are doubtful; see the notes after them.", "structure": {"cell": {"a": 3.042, "c": 12.054}, "sites": [["V", "2g", 0, 0, 0.1278], ["V", "2g", 0, 0, 0.3798], ["Mo", "1c", 0.5, 0.5, 0], ["Mo", "2h", 0.5, 0.5, 0.2552], ["Fe", "1d", 0.5, 0.5, 0.5]], "relaxed_in": "r²SCAN", "starting_structure": "a calculated one from the Alexandria database"}, "values": {"sites": {"V1": {"Vzz_1e21_V_per_m2": 0.05, "asymmetry": 0.0, "Vzz_axis": "along c", "isotope": "51V", "quadrupole_coupling_size_MHz": 0.067, "highest_NQR_line_MHz": 0.014}, "V2": {"Vzz_1e21_V_per_m2": 0.92, "asymmetry": 0.0, "Vzz_axis": "along c (towards a neighbouring V)", "isotope": "51V", "quadrupole_coupling_size_MHz": 1.16, "highest_NQR_line_MHz": 0.248}, "Mo1": {"Vzz_1e21_V_per_m2": -0.25, "asymmetry": 0.0, "isotope": "95Mo", "quadrupole_coupling_size_MHz": 0.133, "highest_NQR_line_MHz": 0.04}, "Mo2": {"Vzz_1e21_V_per_m2": 2.14, "asymmetry": 0.0, "isotope": "95Mo", "quadrupole_coupling_size_MHz": 1.14, "highest_NQR_line_MHz": 0.341}, "Fe": {"Vzz_1e21_V_per_m2": -2.99, "asymmetry": 0.0}}}, "ground_state": {"method": "r²SCAN", "program": "dft", "energy_above_hull_meV_per_atom": 23, "magnetic_order": "antiferromagnetic", "kind_of_order_is_decided_in_this_method": false}, "notes_on_the_results": {"notes": ["At V1, a coarser mesh of k-points changes the gradient by 63%.", "At V2, a coarser mesh of k-points changes the gradient by 5%.", "By Löwdin's projections, V1's d orbitals hold 3.92 electrons, and dxy + dx²−y² − (dxz + dyz)/2 − dz² is 0.00, with z along the axis of Vzz; V2's d orbitals hold 3.92 electrons, and dxy + dx²−y² − (dxz + dyz)/2 − dz² is +0.01, with z along the axis of Vzz. These counts move charge from anions to cations, so they compare only between sites with like neighbours, and to about 0.03 electron. A positive imbalance makes Vzz more positive, but uneven p orbitals, which aren't counted, often outweigh it.", "At Mo1, Mo2 and Fe, a coarser mesh of k-points may change the gradient by up to a quarter, or by 0.04 × 10²¹ V/m² where it is small.", "The remaining notes are on the crystal's structure and ground state.", "The magnetic order is undecided, since the lowest states are too close to rank with confidence."]}, "run_times": {"this_property": ["r²SCAN single point with electric field gradients, 2 runs (16 atoms, spin-polarised): 68 s (392 k-points) and 91 s (900 k-points) on 16 vCPUs (AMD EPYC).", "r²SCAN single point (16 atoms, 392 k-points, spin-polarised): 78 s on 16 vCPUs (AMD EPYC).", "Together these used 63 vCPU-minutes."]}}